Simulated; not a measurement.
{"formula": "LaCrO3", "space_group": "Imma", "property": "relaxed structure and formation energy", "method": {"name": "r²SCAN+U (U = 1 eV on Cr)", "program": "dft", "known_error": "On oxides and halides with a U in our tests, it missed measured formation enthalpies by 0.03 eV per atom and volumes by 1% on average. Its competing phases and elements may have used any of our builds. Put on one zero, their energies agreed within 0.13 meV per atom in nine of ten, but about one magnetic run in fifty ended in another state."}, "notes": ["A learned potential took the relaxation's first steps, and DFT finished it. No distortion of lower symmetry was looked for, except any that an order of spins or orbitals brings, so the crystal may be unstable against one.", "The hull is built from a list of measured and predicted phases of these elements, in the same method. Most of those were relaxed by a learned potential and then loosely by DFT, which in a few left the potential's cell as it was.", "The energies of the metals with a U, and of O₂, F₂ and Cl₂, each have a shift that is fitted to measured formation enthalpies.", "A label such as O1 counts that element's sites, in the structure's order.", "The formation energy is relative to double hcp La, Cr's fitted energy and O₂'s fitted energy.", "In our tests on oxides, the gap in r²SCAN with a U missed measured ones by 0.5 eV on average, and was about as often too wide as too narrow.", "r²SCAN+U can choose the wrong magnetic order, or give one to a crystal that really has none."], "values": {"formation_energy_eV_per_atom": -3.198, "energy_above_hull_meV_per_atom": 0, "band_gap_eV": 2.87, "gap_is_direct": false, "least_direct_gap_eV": 2.96, "density_g_per_cm3": 6.75, "volume_Å3_per_atom": 11.76, "magnetic_order": "antiferromagnetic", "kind_of_order_is_decided_in_this_method": true, "net_moment_μB_per_formula_unit": 0.0, "dimensions_of_bonding": 3, "is_polar": false, "nearest_neighbours_Å": {"Cr–O": 1.97, "La–O": 2.4}, "neighbours": {"La": "11 O at 2.40 to 2.99 Å [1 more O at 3.15 Å]", "Cr": "6 O (4 at 1.97 and 2 at 1.98 Å) [CrO₆ octahedron]", "O1": "2 Cr at 1.98 Å (156° apart) and 3 La (1 at 2.40 and 2 at 2.77 Å)", "O2": "2 Cr at 1.97 Å (162° apart) and 4 La (2 at 2.52 and 2 at 2.99 Å)"}, "shortest_distances_of_other_pairs_Å": {"La–Cr": 3.35, "La–La": 3.85, "Cr–Cr": 3.87}, "lowest_mixture_of_other_formulas": [{"formula": "Cr2O3", "space_group": "R-3c", "share_of_atoms": 0.5, "formation_energy_eV_per_atom": -2.375, "structure_is_from": "the Materials Project"}, {"formula": "La2O3", "space_group": "P-3m1", "share_of_atoms": 0.5, "formation_energy_eV_per_atom": -3.771, "structure_is_from": "the Materials Project"}], "energy_above_that_mixture_meV_per_atom": -125}, "measured": ["Measured at 298 K, in space group Pnma: a = 5.476 Å, b = 7.759 Å and c = 5.513 Å (Yang, Acta Crystallographica B, 2008; COD 2104121). The relaxed volume is 0.4% larger. The relaxed crystal is more symmetric than the measured one: its cell's shape differs by strains of up to 0.4%, and its atoms are displaced by up to 0.17 Å. The measured crystal has twice as many atoms in its primitive cell.", "The measured enthalpy of formation is −3.184 eV per atom, converted from equilibria at 875 to 1,175 K, at 298 K, from a solid-state electrochemical cell, for the crystal whose published structure has space group Pnma (Jacob et al., Journal of the American Ceramic Society, 2013).", "The measured magnetic order is antiferromagnetic, in a G-type pattern, by neutron diffraction under pressure, on a powder, for the crystal whose published structure has space group Pnma (Zhou et al., Physical Review Letters, 2011).", "The measured ordered moment of its Cr atoms is 2.8 ± 0.2 μB, for the crystal whose published structure has space group Pnma (quoted by Ong et al., Physical Review B, 2008).", "The measured Néel temperature is about 290 K, from the magnetisation, on a polycrystal, for the crystal whose published structure has space group Pnma (Tiwari et al., arXiv:1403.3784, 2014).", "The measured bulk modulus is 188 GPa, at room temperature, by neutron diffraction under pressure, on a powder, for the crystal whose published structure has space group Pnma (Zhou et al., Physical Review Letters, 2011).", "The measured pressure of the first change of structure is about 5 GPa, to a rhombohedral structure, by neutron diffraction, for the crystal whose published structure has space group Pnma (quoted by Bull et al., Philosophical Transactions of the Royal Society A, 2023).", "A measured enthalpy of formation is usually for about 298 K, and from the elements in their standard states. It includes zero-point motion and the heat that the compound and its elements take up from 0 K, which a calculated formation energy leaves out.", "A real order can be non-collinear, or repeat over a longer distance than any of the few arrangements that are calculated.", "An ordered moment that is measured by neutrons includes the orbital part, and in an antiferromagnet is lowered by zero-point fluctuations of the spins, while a calculated one is the spin within a sphere.", "Measured on LaCrO3 (Pnma): band gap 3.21 eV (powder).", "Measured on LaCrO3 (Pnma): density 6770 kg/m³ (298 K, theoretical density from lattice constants).", "Measured on LaCrO3 (Pnma): density 6.65 g/cm³ (theoretical full density).", "Measured on LaCrO3 (perovskite, Pnma): density 6.74 g/cm³.", "Measured on LaCrO3 (Pnma): formation enthalpy -1536 kJ/mol, or -3.184 eV/atom (298.15 K, from solid-state cell emf measured at 875-1175 K).", "Measured on LaCrO3 (Pnma): formation enthalpy -1536 kJ/mol (298.15 K, from solid-state cell emf measured at 875-1175 K).", "Measured on LaCrO3 (orthorhombic, Pnma): optical gap 3.4 eV (optical measurement).", "Measured on LaCrO3 (Pnma): volume 11.68 Å³/atom (11 K, diffraction).", "Measured on LaCrO3 (Pnma): volume 11.77 Å³/atom (diffraction).", "Measured on LaCrO3 (Pnma): volume 11.71 Å³/atom (diffraction)."], "structure": {"cell": {"a": 5.476, "b": 7.748, "c": 5.544}, "sites": [["La", "4e", 0, 0.25, 0.494], ["Cr", "4a", 0, 0, 0], ["O", "4e", 0, 0.25, 0.9265], ["O", "8g", 0.25, 0.0401, 0.25]], "relaxed_in": "r²SCAN+U (U = 1 eV on Cr)", "before_relaxation": {"source": "a calculated one from the Open Quantum Materials Database", "space_group": "Imma", "cell": {"a": 5.482, "b": 7.776, "c": 5.575}, "sites": [["La", "4e", 0, 0.25, 0.4922], ["Cr", "4a", 0, 0, 0], ["O", "4e", 0, 0.25, 0.9163], ["O", "8g", 0.25, 0.0465, 0.25]]}}, "notes_on_the_results": {"notes": ["Through its 11 O, La shares faces with 4 La and 6 Cr, edges with 2 La and 2 Cr, and corners with 10 La. Through its 6 O, Cr shares faces with 6 La, edges with 2 La, and corners with 6 Cr (Cr–O–Cr 156 to 162°).", "Another structure of this formula, a measured one (COD 2104121) in space group Pnma, lies 1 meV per atom below the crystal, which counts as a tie, and has nearly the same volume.", "Occupations of the d shells' natural orbitals, out of 1 for each spin, with U = 1 eV on Cr: Cr, majority 0.98 × 3, 0.30 × 2 and minority 0.24 × 2, 0.11 × 3.", "The band gap is indirect, from the zone-boundary point k = (0, 1, 0) to Γ. The least direct gap lies at the zone-boundary point k = (0.5, 0, 0.5). Here k is in the reciprocal axes of the conventional cell."]}, "run_times": {"relaxation_and_ground_state": ["The learned potential PET-OMat, first guess at the structure, which DFT may not use (10 atoms): 8 s on 4 vCPUs (Intel Xeon).", "r²SCAN+U single point, 11 runs: from 7 s (10 atoms, 48 k-points, light settings) to 22 s (10 atoms, 7×7×7 k-mesh, spin-polarised) on 4 vCPUs (AMD EPYC), summing to 2.0 min.", "r²SCAN+U single point (10 atoms, 7×7×7 k-mesh, spin-polarised): 12 s on 16 vCPUs (AMD EPYC).", "r²SCAN+U relaxation (10 atoms, 72 k-points, spin-polarised, 6 steps): 14 s on 4 vCPUs (AMD EPYC).", "r²SCAN+U relaxation (10 atoms, 72 k-points, spin-polarised, 5 steps): 10 s on 16 vCPUs (AMD EPYC).", "r²SCAN+U single point with band energies, 2 runs (10 atoms, 7×7×7 k-mesh, spin-polarised): 12 s (bands at 18 k-points) and 19 s (bands at 143 k-points) on 16 vCPUs (AMD EPYC).", "Together these used 24 vCPU-minutes."]}}